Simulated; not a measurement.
{"formula": "Rh2CuSn", "space_group": "Fm-3m", "property": "relaxed structure and ground state", "method": {"name": "rev-vdW-DF2", "program": "VASP 6.6.1", "in_general": "The crystal is relaxed with density functional theory in VASP, a plane-wave PAW code, using rev-vdW-DF2, a nonlocal van der Waals functional, with spin. DFT starts from a learned potential's guess (PET-MAD or PET-OMat) where that lies near the starting structure, and from the starting structure too where the guess goes far. A few collinear magnetic orders are tried wherever a moment survives, and the relaxation keeps the starting symmetry unless such an order lowers it. All this is at 0 K, for perfectly ordered crystals, without zero-point energy, spin–orbit coupling or a Hubbard U. VASP gives the energies, forces and stresses, and our own optimiser moves the atoms and the cell, with the stress corrected for the finite cutoff."}, "structure": {"cell": {"a": 6.178}, "sites": [["Rh", "8c", 0.25, 0.25, 0.25], ["Cu", "4a", 0, 0, 0], ["Sn", "4b", 0.5, 0.5, 0.5]], "relaxed_in": "rev-vdW-DF2", "starting_structure": "a measured one from the Crystallography Open Database", "before_relaxation": {"space_group": "Fm-3m", "cell": {"a": 6.146}, "sites": [["Rh", "8c", 0.25, 0.25, 0.25], ["Cu", "4a", 0, 0, 0], ["Sn", "4b", 0.5, 0.5, 0.5]]}}, "values": {"volume_Å3_per_atom": 14.74, "density_g_per_cm3": 10.93, "formation_energy_eV_per_atom": -0.331, "band_gap_eV": 0.0, "magnetic_order": "none"}, "measured": ["Measured at an unlisted temperature: a = 6.146 Å (Suits, Solid State Communications 18, 423, 1976; COD 1525353). The relaxed volume is 1.6% larger."], "notes_on_the_results": {"notes": ["Relaxed Rh₂CuSn: space group Fm-3m, 4 atoms in the primitive cell, 14.74 Å³ per atom, 10.93 g/cm³", "Neighbours: Rh has 4 Sn at 2.68 Å, 4 Cu at 2.68 Å and 6 Rh at 3.09 Å. Cu has 8 Rh at 2.68 Å and 6 Sn at 3.09 Å. Sn has 8 Rh at 2.68 Å and 6 Cu at 3.09 Å.", "Formation energy: −0.331 eV per atom, from fcc Rh (space group Fm-3m), fcc Cu (space group Fm-3m) and grey Sn (space group Fd-3m).", "Magnetism: no moments. No lower state came from starting with parallel spins.", "Band gap (rev-vdW-DF2): none, so it is a metal. The density of states at the Fermi level, averaged over about 0.1 eV, is 0.42 per eV per atom."]}, "run_times": {"this_calculation": ["VASP, rev-vdW-DF2 single point, 3 runs (4 atoms, light settings): from 19 s (432 k-points) to 36 s (432 k-points, spin-polarised) on 16 vCPUs, summing to 88 s.", "The learned potential PET-OMat, finite-difference Hessian to precondition DFT's relaxation, 2 runs (4 atoms): 7 to 8 s each on 4 vCPUs (Intel Xeon).", "VASP, rev-vdW-DF2 relaxation, 2 runs (4 atoms, 3 steps): 51 s (7×7×7 k-mesh) and 1.9 min (12×12×12 k-mesh) on 16 vCPUs (Intel Xeon).", "VASP, rev-vdW-DF2 single point with band energies (4 atoms, 9×9×9 k-mesh, bands at 72 k-points): 44 s on 16 vCPUs (Intel Xeon).", "Together these used 80 vCPU-minutes."]}}